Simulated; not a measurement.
{"formula": "Cs2CoSe2", "space_group": "Ibam", "property": "effective masses", "method": {"name": "r²SCAN+rVV10 without spin–orbit coupling or phonons, as the bare bands' conductivity masses, averaged over each edge's carriers at 300 K", "program": "The DFT code and BoltzTraP2 26.3.1", "known_error": "We have no test on magnets or on bands as narrow as its electrons' and holes', whose masses depend strongly on the functional, and whose real carriers often hop as small polarons."}, "notes": ["A carrier's mass is the harmonic mean over directions.", "The distance to the next band is the least at one k-point, among the states within 0.1 eV of the edge.", "The moments are held in their order, which a real crystal may have lost at 300 K. Another order, even of nearly the same energy, can halve or double a heavy mass.", "The remaining notes are on the crystal's structure and ground state.", "Without a U, the gap in r²SCAN+rVV10 of a compound with moments on an open d shell can be several times too narrow.", "r²SCAN+rVV10 can choose the wrong magnetic order, or give one to a crystal that really has none."], "caution": "Some of these results are doubtful; see the notes after them.", "structure": {"cell": {"a": 7.385, "b": 14.222, "c": 6.523}, "sites": [["Cs", "8j", 0.1642, 0.3513, 0], ["Co", "4a", 0, 0, 0.25], ["Se", "8j", 0.1698, 0.0936, 0]], "relaxed_in": "r²SCAN+rVV10", "starting_structure": "a calculated one from the Materials Project"}, "values": {"electron_mass_mₑ": 5.0, "electron_masses_by_direction_mₑ": {"along c": 2.0, "along a": 19, "along b": 25}, "electron_density_of_states_mass_mₑ": 6.8, "effective_density_of_conduction_states_at_300_K_per_cm3": 4.4e+20, "distance_to_the_next_conduction_band_of_its_spin_eV": 0.0, "hole_mass_mₑ": 4.2, "hole_masses_by_direction_mₑ": {"along c": 1.7, "along b": 12, "along a": 20}, "hole_density_of_states_mass_mₑ": 8.8, "effective_density_of_valence_states_at_300_K_per_cm3": 6.6e+20, "distance_to_the_next_valence_band_of_its_spin_eV": 0.0}, "ground_state": {"method": "r²SCAN+rVV10", "program": "dft", "energy_above_hull_meV_per_atom": 0, "magnetic_order": "antiferromagnetic"}, "notes_on_the_results": {"notes": ["Two bands of one spin meet at the valence top.", "The gap of these bands, 1.51 eV, is well under HSE06's, 3.19, but HSE06 can overstate the gaps of such compounds, so either may be the nearer.", "The magnetic cell is twice as large as the crystal's primitive cell. That folds the bands, so the next band can be the same one, brought from another wavevector."]}, "run_times": {"this_property": ["r²SCAN+rVV10 single point with band energies, 6 runs (20 atoms, 60 k-points, spin-polarised): from 17 s (bands at 1 k-point) to 2.5 min (bands at 320 k-points) on 16 vCPUs (AMD EPYC), summing to 8.2 min.", "BoltzTraP2, band interpolation and Boltzmann transport (20 atoms, 26 bands, 380 irreducible k-points): 5 s on 4 vCPUs (AMD EPYC).", "Together these used 2.2 vCPU-hours."]}}